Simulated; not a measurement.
{"formula": "GaTe", "space_group": "P6_3/mmc", "property": "point defect", "of": {"defect": "As on Te's site"}, "method": {"name": "HSE06 supercell at one k-point, with the atoms held where r²SCAN+rVV10 left them after a search in PBEsol, and corrected for its size", "program": "VASP 6.6.1, with our DFT code for the band gap and the permittivities, and pydefect 0.10.1 for the correction", "known_error": "Only two deep acceptors' levels were checked, which were 0.06 and 0.13 eV deeper than measured."}, "notes": ["Charges from +1 to −1 were calculated, in a supercell of 56 atoms whose images lie 10.8 Å apart. There, at one mean-value k-point, away from Γ, VASP relaxed six defect structures with PBEsol, and then, with r²SCAN+rVV10, the best at each charge that the defect held. A relaxation stops, often at its first step in the second functional, once it is predicted to gain under 4 meV more in the first or 8 meV in the second, and that gain is counted. One that runs out of steps may have up to 50 meV left. The size correction (after Kumagai and Oba) uses a static permittivity of 7.1 to 11.5 by axis.", "Only the nearest neighbours are listed, so longer bonds may be left out.", "A shallow level's depth isn't the hybrid's own, since the model takes its mass and permittivity from the study in r²SCAN.", "The remaining notes are on the crystal's structure and ground state.", "Without spin–orbit coupling, a narrow gap in r²SCAN+rVV10 of a compound of Sb, Te, Hg or Tl can be too wide as well as too narrow."], "values": {"host_band_gap_eV": 0.89, "stable_charges": [0, -1], "transition_levels": [{"charges": "0/-1", "above_valence_band_eV": 0.04, "below_conduction_band_eV": 0.86, "kind": "shallow acceptor"}]}, "structure": {"cell": {"a": 4.068, "c": 16.986}, "sites": [["Ga", "4f", "1/3", "2/3", 0.1786], ["Te", "4f", "1/3", "2/3", 0.6044]], "relaxed_in": "r²SCAN+rVV10", "starting_structure": "a calculated one from the Materials Project"}, "ground_state": {"method": "r²SCAN+rVV10", "program": "our DFT code", "energy_above_hull_meV_per_atom": 0, "magnetic_order": "none"}, "notes_on_the_results": {"notes": ["VASP then ran HSE06 on two of the defect's structures and on the perfect cell, with the atoms held. Those are the states that were stable in r²SCAN or might become so, and the hybrid hasn't tested any other charge. The valence-band top is the perfect cell's highest level, moved by r²SCAN's step from its k-point to the true top, and the gap of 0.9 eV is HSE06's by our DFT code. These values leave out spin–orbit coupling, which narrows the ground state's gap by 0.09 eV.", "As the Fermi level rises through the gap, the defect's charge goes from 0 to −1. (0/−1) is shallow: no deeper state of its hole was found, and a hydrogen-like model with a calculated band mass of 0.27 free-electron masses binds it by roughly 0.038 eV. No positive state was found to be stable in the gap.", "Counting from the valence-band top, the study from r²SCAN+rVV10's energies, in the same gap, has (0/−1) shallow, about 0.038 eV from the valence-band top by a hydrogen-like model.", "At a charge of −1, it has 3 Ga at 2.45 Å, where Te had 3 Ga at 2.66 Å."]}, "run_times": {"this_property": ["Our DFT code, r²SCAN single point, 2 runs (8 atoms): 8 s (72 k-points) and 10 s (243 k-points) on 4 vCPUs (AMD EPYC).", "Our DFT code, r²SCAN single point with band energies, 4 runs (8 atoms): from 7 s (98 k-points, bands at 4 k-points) to 18 s (128 k-points, bands at 79 k-points) on 4 vCPUs (AMD EPYC), summing to 44 s.", "Our DFT code, HSE06 single point with band energies (8 atoms, 98 k-points, bands at 1 k-point): 41 s on 16 vCPUs (AMD EPYC).", "Our DFT code, r²SCAN DFPT Γ-point phonons, permittivity and Born charges with their ground state (8 atoms, 128 k-points, 432-point k-mesh for the density and further k-points of its own for the field's response): 47 s on 16 vCPUs (AMD EPYC).", "pydefect, finite-size charge corrections, 7 runs: 2 to 3 s each on 4 vCPUs (Intel Xeon), summing to 16 s.", "Its runs, timed or not, include those on the perfect crystal, and the semilocal search for the defect's structures."]}}